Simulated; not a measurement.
{"formula": "C20H32CdN4O6S2", "space_group": "P-1", "property": "surface energy and band edges", "of": {"face": "(1 1 0)", "termination": "OH2, with OH2 at 0.46 Å and CH at 0.79 Å beneath it as cut"}, "method": {"name": "r²SCAN+rVV10 on a slab, with HSE06 for the band edges that are marked so", "program": "dft", "known_error": "In our tests on ten faces, ionisation energies were on average 0.4 eV off in HSE06 and 0.8 in r²SCAN, and up to 1.1 and 1.7 too low (MgO), and seven faces' affinities 0.3 and 0.4 eV off on average, and up to 0.9 and 1.2; the surface energy is untested."}, "notes": ["Layers, chains or molecules can stay where the learned potential left them, with forces under the limit, so the outer atoms' moves are unsure.", "The cut breaks only hydrogen bonds, 2.3 H···O (2.02 Å) per nm², for the two new faces together.", "The slab is bare and stoichiometric. A learned potential (PET-OMat) chose its cut and starting positions, from which r²SCAN+rVV10 relaxed it, with its middle held. A reconstruction may have been missed.", "The remaining notes are on the crystal's structure and ground state.", "The gap in r²SCAN+rVV10 is typically 20 to 30% too narrow, by our tests."], "structure": {"cell": {"a": 7.469, "b": 8.879, "c": 9.36, "alpha": 72.4, "beta": 84.32, "gamma": 71.44}, "sites": [["N", "2i", 0.0736, 0.2241, 0.8178], ["N", "2i", 0.1236, 1.0059, 0.2153], ["H", "2i", 0.0071, 0.404, 0.9325], ["H", "2i", 0.0052, 0.4867, 0.7342], ["H", "2i", 0.0391, 0.3135, 0.5812], ["H", "2i", 0.0288, 0.2608, 0.1914], ["H", "2i", 0.1193, 0.8506, 0.6983], ["H", "2i", 0.096, 0.1361, 0.3772], ["H", "2i", 0.168, 0.1018, 0.6543], ["H", "2i", 0.1817, 0.5889, 0.1723], ["H", "2i", 0.1648, 0.8433, 0.4366], ["H", "2i", 0.2137, 0.1983, 0.8365], ["H", "2i", 0.2534, 0.7521, 0.2903], ["H", "2i", 0.2578, 0.009, 0.1857], ["H", "2i", 0.3728, 0.5397, 0.9159], ["H", "2i", 0.39, 0.3838, 0.7421], ["H", "2i", 0.4007, 0.2616, 0.5993], ["H", "2i", 0.4073, 0.1125, 0.4181], ["Cd", "1a", 0, 0, 0], ["C", "2i", 0.03, 0.6089, 0.1718], ["C", "2i", 0.0272, 0.1454, 0.2752], ["C", "2i", 0.0456, 0.2008, 0.674], ["C", "2i", 0.1351, 0.8444, 0.3238], ["C", "2i", 0.4266, 0.5816, 0.8041], ["C", "2i", 0.4339, 0.4944, 0.7023], ["C", "2i", 0.4452, 0.3107, 0.4859], ["C", "2i", 0.4504, 0.2238, 0.3842], ["C", "2i", 0.4853, 0.7227, 0.7613], ["C", "2i", 0.4976, 0.546, 0.5546], ["O", "2i", 0.3135, 0.8193, 0.9859], ["O", "2i", 0.3426, 0.2541, 0.0229], ["O", "2i", 0.4695, 1.0017, 0.8046], ["S", "2i", 0.4819, 0.8316, 0.893]], "relaxed_in": "r²SCAN+rVV10", "starting_structure": "a measured one from the Crystallography Open Database", "slab": {"atoms": 195, "thickness_A": 19.1, "surface_cell": {"a": 9.36, "b": 9.61, "gamma": 101.7}}}, "values": {"surface_energy_J_per_m2": 0.18, "ionisation_energy_eV": 6.0, "electron_affinity_eV": 2.93, "ionisation_energy_hse06_eV": 6.64, "electron_affinity_hse06_eV": 2.63, "gap_at_face_eV": 3.08, "tensile_surface_stress_averaged_over_directions_N_per_m": 0.1, "outer_atoms_move_out_from_slab_middle_A": {"H": 0.04, "O": -0.09}}, "ground_state": {"method": "r²SCAN+rVV10", "program": "dft", "energy_above_hull_meV_per_atom": 164, "magnetic_order": "none"}, "notes_on_the_results": {"notes": ["The remaining notes are on the crystal's structure and ground state.", "Its volume ends 6% smaller than in the measured structure from which it began. The calculation leaves out thermal and zero-point expansion."]}, "run_times": {"this_property": ["The learned potential PET-OMat, first guess at the structure, which DFT may not use (65 atoms): 32 s on 4 vCPUs (AMD EPYC).", "The learned potential PET-OMat, screening and relaxations of candidate slabs, 6 runs: from 10 s (at most 128 atoms) to 36 min (at most 200 atoms, 14 faces) on 16 vCPUs (AMD EPYC), summing to 59 min.", "r²SCAN+rVV10 relaxation in a fixed cell, 6 runs (cell with vacuum): from 45 s (130 atoms, 4 k-points, 8 steps) to 2.0 min (195 atoms, 6 k-points, 9 steps) on 16 vCPUs, summing to 7.8 min.", "r²SCAN+rVV10 single point, 12 runs: from 9 s (65 atoms, 30 k-points) to 47 s (195 atoms, 9 k-points, cell with vacuum) on 16 vCPUs, summing to 5.6 min.", "r²SCAN+rVV10 single point with band energies, 5 runs: from 8 s (65 atoms, 18 k-points, bands at 1 k-point) to 87 s (195 atoms, 6 k-points, bands at 17 k-points, cell with vacuum) on 16 vCPUs (AMD EPYC), summing to 4.5 min.", "HSE06 single point with band energies (65 atoms, 12 k-points, bands at 4 k-points): 28 s on 16 vCPUs (AMD EPYC).", "HSE06 single point, 3 runs (130 atoms, cell with vacuum): from 53 s (2 k-points) to 97 s (4 k-points) on 16 vCPUs (AMD EPYC), summing to 3.8 min.", "Together these used 22 vCPU-hours.", "These runs were for 3 cuts of its faces together."]}}